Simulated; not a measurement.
{"film": "amorphous In–Ga–Zn oxide (In:Ga:Zn = 3:1:2)", "defect": "one added F", "series": "Added F atoms in amorphous In–Ga–Zn oxide (In:Ga:Zn = 3:1:2), from site to site", "method": "Plane-wave PAW DFT in our DFT code, at the one k-point (¼, ¼, ¼) and at the film's own fixed lattice. r²SCAN found the structures, with the middle of a smooth cutoff at 330 eV in the searches and then at 540 eV. HSE06, DD-PBE0 and HISS are single points at those structures, at 510 eV. DD-PBE0 has 1/ε∞ = 0.26 of exact exchange, by the film's calculated ε∞, and HISS is a double range-separated hybrid. An even number of electrons was relaxed without spin, and then tested for a lower magnetic state in r²SCAN, but not in the hybrids. \"HSE06, relaxed\" is no single point, but has each structure converged again in HSE06. At each charge DFT relaxed starting structures about the site. Where a first round of those gave a form of the wanted sort, with an even number of electrons, a learned potential proposed more. The lowest form of that sort was taken, which needn't be the lowest in the cell. Where hops were searched, it then settled, step by step, into any lower minimum that it reaches with its charge kept, either over less than 0.2 eV or, if that minimum is no hop away, by a way no higher than its lowest hop. The film wasn't annealed about it. Only the ion F⁻ was searched, between the film's atoms or in the place of an O that it pushes out. The first starts lay within about 3.5 Å of the chosen O, and were followed wherever they relaxed to. A formation energy has the Fermi level at the same method's conduction edge, counts F from ½F₂ at rest, and has Kumagai and Oba's correction for a charge's images. The edges are from a 2×2×2 mesh through Γ. Electrons that spread over more than a quarter of the atoms are the band's, and give no value. Atoms' charges and spins, lengths and harmonic wavenumbers are r²SCAN's, the last with all but the defect's own atoms held. A free energy adds the ideal gases, those atoms' modes and an O₂'s spin states, less the chosen O's three modes for each O of the film that those atoms include or replace, and no other change in the film's vibrations or edges. To see whether the glass itself had relaxed, each of r²SCAN's forms was undone and relaxed, which can miss a gain. A form one hop away wasn't, and may include one. It's the end of a hop that was recorded, and others may end lower. In, Ga and Zn count as bonded to O, F or N within 2.65, 2.35 and 2.5 Å, and to Cl within 0.35 more. Two anions are bonded within 2.1 Å, or 2.3 with Cl. A metal's count of O leaves out an added O₂. Its bond to O is broken or made if it passes that length by 0.15 Å on both sides. Coordinates are in Å from the middle of the defect's anions, or from the O that has most of a lone hole, as are a form's distances to the chosen site and to other forms. The film's change leaves out any atom that is added or taken out, with its bonds.", "film's_making": "The film is modelled by 7 cubic, periodic and stoichiometric cells of 168 atoms, with no surface and no hydrogen of their own. A learned potential cooled each from a melt, at 10 K/ps from 1,900 to 700 K, at no pressure. 1 more of this film's cells was dropped for beginning to crystallise. r²SCAN relaxed the cells to zero pressure, though a cube keeps a shear stress of about 1 GPa, and aged them: it put a vacancy (neutral, and +2) or a proton at each O, or a hydride beside each metal atom, relaxed, undid that and relaxed again, and kept any form that was over 0.04 eV lower with no O–O or metal–metal bond. A wider search can still find lower ones. A sputtered or ALD film isn't made so, and its structure may differ.", "known_errors": "At 30 sites of ten such defects in three compositions, r²SCAN's search was repeated with up to twice the starts and other random shakes. Of their 55 forms, 51 kept their energy within 0.05 eV. The other four differed by 0.3 to 0.5 eV (20 to 35% of r²SCAN's mean gap), two each way, so a search can miss a lower form. In cells four times as large, relaxed again in r²SCAN at the lower cutoff and with no new search, 55 formation energies moved by 0.13 eV, and 39 levels by 0.12 (root mean squares; both about 9% of that gap). Those of charged added O, of two holes and of two trapped electrons moved by up to 0.5. At the same structures, 16 r²SCAN levels differed in VASP by 0.04 eV, and 47 formation energies by 0.08 (root mean squares; 3 and 6% of that gap).", "lab_check": "No energy or level of this defect in an amorphous film was compared with a measurement, so those and their trends with composition are unchecked. In crystals, the enthalpies of making ZnF₂ and GaF₃ from their metals' oxides and F₂, with O₂ given off, were compared with measured ones, at 298 K and with r²SCAN's harmonic modes. HSE06's were 2.5% off (0.05 eV for each F; a root mean square), within our bar of 0.2 eV, r²SCAN's and DD-PBE0's 3%, and HISS's 6%. HSE06's gap of amorphous InGaZnO₄ is 21% under measured ones, and DD-PBE0's and HISS's are 8 to 9% over.", "cell": {"atoms": "In36 Ga12 Zn24 O96", "side_Å": 13.01, "film's_density_g/cm³": 6.19}, "site": "cell 5, site 82, an O that was chosen at random, apart from its cell's others", "cell's_gap_eV": {"r²SCAN": 1.22, "HSE06": 2.31, "DD-PBE0": 3.1, "HISS": 3.22, "HSE06, relaxed": 2.38}, "calculated_static_permittivity_in_the_correction": 13.9, "charges": [{"charge": "−1", "starting_structures": "45", "it_is": "a fluoride ion", "its_anions": [{"atom": "F", "its_metals_(and_how_many_O_each_has)": "Ga at 1.83 Å (3 O), In at 2.24 Å (5 O)", "Bader_charge_e": -0.79}], "from_the_chosen_site_Å": 2.42, "film's_change": {"furthest_move": "O by 1.25 Å", "move_over_0.5_Å": "3 O", "bonds_broken": "1 In–O and 1 Ga–O", "bonds_made": "4 In–O"}, "atoms_within_3.5_Å_xyz": "F 0.00 0.00 0.00; Ga 0.22 -1.81 -0.19; In -0.25 1.72 -1.42; O -2.23 1.47 -0.44; O -0.13 -1.79 -2.04; O 1.22 2.48 -0.20; O 0.89 -1.11 2.40; O -1.07 -2.78 0.67; O 1.88 -2.45 0.07; O 1.51 0.97 -2.53; Zn -3.17 -0.27 0.11; Zn -0.96 -1.81 2.60; In 2.92 1.41 -0.99; Zn 1.45 -0.94 -2.93; In 0.50 0.68 3.34; O -2.72 -1.01 1.94", "its_own_atoms'_wavenumbers_cm⁻¹": [511, 250, 149], "formation_energy_eV": {"r²SCAN": -2.97, "HSE06": -2.87, "DD-PBE0": -3.23, "HISS": -3.47, "HSE06, relaxed": -2.88}, "of_which_the_images'_correction_in_r²SCAN_eV": 0.07, "to_add_for_a_free_energy_eV": {"against": "1 bar of F₂", "100 °C": 0.32}}], "note_on_the_runs": "A run of rough relaxations has up to four, with the time of all and the steps of the longest.", "run_times": ["rough r²SCAN relaxations of a search, in our DFT code, 13 runs (168 to 169 atoms): 106 to 2,212 s each on 4 vCPUs (AMD EPYC, Intel Xeon).", "relaxations with a learned potential, and not DFT (169 atoms): 7 s on one shared H100.", "r²SCAN relaxation and single point, in our DFT code, 2 runs (168 to 169 atoms): 172 to 215 s each on 8 vCPUs (AMD EPYC).", "single points in HSE06, DD-PBE0, HISS, with the search for lower states, in our DFT code (169 atoms): 48 s on one H100.", "HSE06 relaxation and single point, in our DFT code (169 atoms): 33 s on one H100.", "r²SCAN force constants by finite differences, in our DFT code, 2 runs (168 to 169 atoms): 227 to 337 s each on 8 vCPUs (AMD EPYC).", "the molecule F₂ in each method, with its modes, in our DFT code (2 atoms): 148 s on 8 vCPUs (AMD EPYC).", "rough r²SCAN relaxations of a search, in our DFT code (168 atoms): 72 s on 8 vCPUs (AMD EPYC).", "single points in HSE06, DD-PBE0, HISS, with the search for lower states, in our DFT code (168 atoms): 47 s on one H200.", "HSE06 relaxation and single point, in our DFT code (168 atoms): 25 s on one H200.", "single points in r²SCAN, HSE06, DD-PBE0, HISS, with the search for lower states, in our DFT code (168 atoms): 123 s on one H200.", "single points in HSE06, with the search for lower states, in our DFT code (168 atoms): 37 s on one H200."]}